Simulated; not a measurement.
{"formula": "GaS", "space_group": "P6_3/mmc", "property": "the elastic constants, and the bulk, shear and Young's moduli, in HSE06+D3", "method": {"name": "small strains in HSE06, starting from the crystal as relaxed in HSE06+D3", "program": "dft", "run_in": "HSE06+D3", "as_run": ["The DFT code strained the relaxed crystal in HSE06+D3. Its stresses are corrected for a coarse k-mesh by runs of r²SCAN+rVV10."], "by_quantity": ["bulk modulus: HSE06+D3, Hill's mean"], "in_general": "The crystal is relaxed in HSE06, with D3 dispersion if its ground state is in HSE06+D3 or has layers, chains or molecules, and strained slightly along each independent direction, in its magnetic order. Each cell's atoms are relaxed on a coarse k-mesh, and r²SCAN's change of stress on a fine one corrects for that, except in magnetic, correlated or nearly gapless insulators. The moduli are Hill's means at 0 K. The DFT code relaxes the crystal and each strained cell's atoms, and gives the stresses. Our own scripts combine them and fit the constants."}, "notes": ["The DFT code strained the relaxed crystal in HSE06+D3. Its stresses are corrected for a coarse k-mesh by runs of r²SCAN+rVV10."], "caution": "Some of these results are doubtful; see the notes after them.", "values": {"bulk_modulus_in_HSE06+D3_in_GPa": 41, "shear_modulus_in_HSE06+D3_in_GPa": 25, "Young's_modulus_in_HSE06+D3_in_GPa": 63}, "structure": {"cell": {"a": 3.558, "c": 15.236}, "sites": [["Ga", "4f", "1/3", "2/3", 0.17], ["S", "4f", "1/3", "2/3", 0.5998]], "relaxed_in": "HSE06+D3", "starting_structure": "a measured one from the Crystallography Open Database"}, "notes_on_the_results": {"notes": ["Elastic constants in GPa (atoms relaxed under strains of about 1%, x along a and y in the plane of a and b): C₁₁ = 126, C₁₂ = 32.9, C₁₃ = 12.2, C₃₃ = 49.4, C₄₄ = 12.1.", "A polycrystal, by Hill's mean: bulk modulus 41.2 GPa, shear modulus 25.4 GPa, Young's modulus 63.3 GPa, Poisson's ratio 0.24. The crystal is so anisotropic that the mean is only a rough guide, since Reuss's and Voigt's bounds put the shear modulus between 20.4 and 30.5 GPa.", "Held at the hybrid's lattice and not its own, and with its atoms relaxed, r²SCAN+rVV10 gives a bulk modulus of 47.2 GPa and a shear modulus of 27.3 GPa."]}, "run_times": {"this_calculation": ["r²SCAN+rVV10 relaxation in a fixed cell for the elastic constants, 3 runs (8 atoms, 128 k-points): from 19 s (3 steps) to 68 s (4 steps) on 4 vCPUs (Intel Xeon), summing to 1.9 min.", "r²SCAN+rVV10 relaxation in a fixed cell for the elastic constants, 2 runs (8 atoms, 128 k-points): 31 s (5 steps) and 47 s (6 steps) on 16 vCPUs (Intel Xeon).", "HSE06+D3 relaxation in a fixed cell for the elastic constants, 4 runs (8 atoms, 54 k-points): from 53 s (3 steps) to 2.5 min (2 steps) on 16 vCPUs (Intel Xeon), summing to 6.8 min.", "r²SCAN+rVV10 single point for the elastic constants, 8 runs (8 atoms): from 6 s to 17 s (both of those: 54 k-points) on 4 vCPUs (Intel Xeon), summing to 97 s.", "Together these used 2.4 vCPU-hours."]}}